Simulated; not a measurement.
{"formula": "Na2CuMnI6", "space_group": "R3", "property": "Bader charges", "method": {"name": "r²SCAN+U+rVV10 (U = 1.7 eV on Mn), with Bader's analysis of the density", "program": "our DFT code", "known_error": "In our tests on over 100 crystals, our DFT code's and VASP's mean charges of an element differed by 0.01 e in the median, and by about 0.3 e at most, in perchlorates, where our DFT code's match a calculation with all the electrons."}, "notes": ["Sites are numbered by element in the order of the structure's list, and are given only where an element's atoms differ by 0.05 e or more.", "A Bader charge is not an oxidation state: in a salt it's usually smaller, and in an alloy it also counts how the atoms share the space.", "Our own script averages the atoms' charges, and gives any maximum of the density on a bond between two like atoms of a non-metal or metalloid to those atoms.", "Electrons between the atoms, as in an electride, count as an atom's unless the density has a maximum there.", "The values leave out spin–orbit coupling.", "The remaining notes are on the crystal's structure and ground state.", "r²SCAN binds monovalent Cu in halides too weakly against divalent Cu and the metal, by 0.3 to 0.5 eV for each Cu atom in our tests against measurement. So it makes the real CuCl, CuBr and CuI unstable, and halides with less Cu too stable.", "r²SCAN+U+rVV10 can choose the wrong magnetic order, or give one to a crystal that really has none."], "caution": "The crystal's structure or ground state is in some doubt; see the notes after the results.", "values": {"mean_charges_e": {"Na": 0.86, "Cu": 0.48, "Mn": 1.21, "I": -0.57}, "charges_of_unlike_sites_e": {"I1": -0.52, "I2": -0.62}, "mean_basin_volumes_Å3": {"Na": 9.9, "Cu": 19.2, "Mn": 13.4, "I": 48.5}}, "structure": {"cell": {"a": 7.529, "c": 21.032}, "sites": [["Na", "3a", 0, 0, 0], ["Na", "3a", 0, 0, 0.482], ["Cu", "3a", 0, 0, 0.2142], ["Mn", "3a", 0, 0, 0.7974], ["I", "9b", 0.0168, 0.3731, 0.5561], ["I", "9b", 0.0423, 0.7, 0.3921]], "relaxed_in": "r²SCAN+U+rVV10 (U = 1.7 eV on Mn)", "starting_structure": "a calculated one from the Alexandria database"}, "ground_state": {"method": "r²SCAN+U+rVV10", "program": "our DFT code", "energy_above_hull_meV_per_atom": 102, "magnetic_order": "ferromagnetic"}, "notes_on_the_results": {"notes": ["The remaining notes are on the crystal's structure and ground state.", "The Mn ions lie on a symmetry axis and, by a rough count from the net moment, may have their d level partly filled. Uniform strains that split it led to no clearly lower state, but no run started from a Jahn–Teller distortion that alternates from ion to ion. So r²SCAN+U+rVV10 could have missed a gap that needs such a distortion, or an order of the orbitals or charges.", "The crystal comes out as a metal with its U, which suits insulators: a U favours moments, and an order of charges or orbitals that would open a gap can be missed.", "Spin–orbit coupling takes the ground state's density of states at the Fermi level from 0.54 to 0.66 per eV per atom."]}, "run_times": {"this_property": ["Our DFT code, r²SCAN+U+rVV10 single point with Bader charges (10 atoms, 392 k-points, spin-polarised): 3.0 min on 16 vCPUs (Intel Xeon)."]}}